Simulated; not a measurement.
{"material": "TiPt₃ on Ga₂AsP(001)", "family": "metallic compounds on III–V and II–VI semiconductors", "design": {"semiconductor": "Ga2AsP", "face": "(001)", "contact": "TiPt3"}, "name": "TiPt₃ on Ga₂AsP(001)", "semiconductor": "Ga2AsP", "semiconductor_face": "(001)", "contact": "TiPt3", "contact_structure": "relaxed from COD 1539263", "contact_space_group": "Pm-3m", "spin": "none, so any magnetic order is left out", "terminating_element": null, "segregated_element": null, "method": "Periodic cells of alternating semiconductor and contact, each with two interfaces and its own orientation of the contact, which takes the strain. The learned potential PET-MAD chose each cell's endings and arrangement. Our DFT code then relaxed all but the semiconductor's middle in r²SCAN (PAW, 480 eV). A barrier joins r²SCAN's Fermi level to the bulk's HSE06 band edges through the electrostatic potential in that middle, with spin–orbit coupling in the valence edge. It and the interface energy are means of the cell's two interfaces. The interface energy is against the bulk semiconductor and the strained contact, whose strain energy is the learned potential's, at the chemical potentials given, which are in the middle of any range that is left free, and against the pure element for any added atoms. That with no reservoir has each cell at the potentials that favour it least, of those that the two crystals allow with the difference between the two mixed elements held as given. A relaxation has settled once its forces are under 0.12 eV/Å and the next step promises under 0.03 eV, or once they are under 0.35 eV/Å and two steps have gained under 0.03 eV.", "check_against_measurements": {"summary": "This method failed its comparison with measurements on such contacts. Against 47 published barriers of cleanly laid contacts on III–V crystals, nearly all pure metals and two on an antimony-covered face, it was 0.30 eV off (root mean square), and 0.19 eV too low on average. The difference between two contacts on one crystal was 0.22 eV off, which is worse than the 0.17 eV of predicting none, though the difference between two semiconductors under one metal did beat that. These compounds, the ordered alloys and interface energies are unchecked. So these values are this method's, and aren't known to be a real contact's.", "properties": {}}, "notes": ["arsenic's chemical potential is against its layers as r²SCAN relaxed them, which lie much further apart than in grey arsenic", "every interface is clean and at 0 K; the search lets the outer 3 to 4 Å of each crystal mix, which for a reactive metal can take up most or all of the contact, as that may be only 11 Å thick", "the search is short and can miss the lowest arrangement, and the barriers have no image lowering or band bending", "the k-mesh is shifted to leave out the zone's centre, so states at a band's very edge aren't sampled; a negative barrier means that the Fermi level lies in the band, and its size is rough", "VASP supplied the band edges' small steps from the k-mesh to the true extrema, and the spin–orbit shift", "the two mixed elements' chemical potentials differ as the energies of formation of GaAs and GaP do, or as nearly as the contact allows", "Ga₂AsP is an ordered crystal, which stands for the alloy with equal parts"], "caution": "Some of these results are doubtful; see the notes after them.", "electron_barrier_eV": 1.28, "hole_barrier_eV": 0.53, "hse06_band_gap_eV": 1.81, "interface_energy_J_per_m2": 0.59, "interface_energy_with_no_reservoir_J_per_m2": 1.48, "values_are": "means over the cells", "cells_without_a_result": 0, "barrier_standard_error_eV": 0.1, "barrier_standard_error_is": "from the 0.14 eV by which such a contact's cells usually scatter", "chemical_potentials_against_the_elements_eV": {"Ga": -0.44, "As": -0.44, "P": -0.59, "Ti": -1.84, "Pt": -0.61}, "cells": [{"contact_face": "(100)", "contact_strains_percent": [0.2, 0.2], "area_angstrom2": 61.8, "formula": "As20Ga40P16Pt44Ti12", "electron_barrier_eV": 1.19, "hole_barrier_eV": 0.62, "interface_energy_J_per_m2": 0.46, "k_mesh": [4, 4, 1], "largest_force_eV_per_angstrom": 0.023, "relaxation_settled": true, "thickest_mixed_layer_angstrom": 0.0, "contact_atoms": 56, "contact_atoms_over_3.6_angstrom_from_the_semiconductors": 40, "structure_from_the_learned_potential": {"lattice_angstrom": [[7.861, 0.0, 0.0], [0.0, 7.861, 0.0], [-1.98, -1.949, 40.481]], "species": ["Pt", "Pt", "Pt", "Pt", "Ti", "Ti", "Ti", "Ti", "Pt", "Pt", "Pt", "Pt", "Pt", "Pt", "Pt", "Pt", "Ga", "Ga", "Ga", "Ga", "As", "As", "As", "As", "Ga", "Ga", "Ga", "Ga", "P", "P", "P", "P", "Ga", "Ga", "Ga", "Ga", "As", "As", "As", "As", "Ga", "Ga", "Ga", "Ga", "P", "P", "P", "P", "Ga", "Ga", "Ga", "Ga", "As", "As", "As", "As", "Ga", "Ga", "Ga", "Ga", "P", "P", "P", "P", "Ga", "Ga", "Ga", "Ga", "As", "As", "As", "As", "Ga", "Ga", "Ga", "Ga", "P", "P", "P", "P", "Ga", "Ga", "Ga", "Ga", "As", "As", "As", "As", "Ga", "Ga", "Ga", "Ga", "Pt", "Pt", "Pt", "Pt", "Pt", "Pt", "Pt", "Pt", "Ti", "Ti", "Ti", "Ti", "Pt", "Pt", "Pt", "Pt", "Pt", "Pt", "Pt", "Pt", "Pt", "Pt", "Pt", "Pt", "Ti", "Ti", "Ti", "Ti", "Pt", "Pt", "Pt", "Pt", "Pt", "Pt", "Pt", "Pt", "Pt", "Pt", "Pt", "Pt"], "cartesian_positions_angstrom": [[3.934, 3.92, -14.976], [0.004, 7.851, -14.976], [3.934, 7.851, -14.976], [0.004, 3.92, -14.976], [5.899, 1.955, -14.844], [1.969, 5.886, -14.843], [5.899, 5.886, -14.843], [1.969, 1.955, -14.843], [0.003, 1.956, -13.05], [3.933, 1.956, -13.05], [3.933, 5.887, -13.05], [0.003, 5.887, -13.05], [1.968, 7.852, -12.97], [5.898, 3.921, -12.97], [5.898, 7.852, -12.97], [1.968, 3.921, -12.97], [3.934, 7.855, -11.287], [0.004, 3.924, -11.287], [3.934, 3.924, -11.287], [0.004, 7.855, -11.287], [0.0, 1.959, -9.758], [3.93, 1.959, -9.758], [3.93, 5.89, -9.758], [0.0, 5.89, -9.758], [1.966, 1.965, -8.307], [1.966, 5.895, -8.308], [5.896, 5.895, -8.308], [5.896, 1.965, -8.307], [5.896, -0.002, -6.956], [5.896, 3.929, -6.957], [1.965, 7.86, -6.956], [1.965, 3.929, -6.957], [0.0, 0.0, -5.61], [7.861, 3.931, -5.61], [3.93, 7.862, -5.61], [3.93, 3.931, -5.61], [0.0, 1.965, -4.171], [0.0, 5.896, -4.171], [3.93, 1.965, -4.171], [3.93, 5.896, -4.171], [5.896, 1.965, -2.731], [5.896, 5.896, -2.731], [1.965, 1.965, -2.731], [1.965, 5.896, -2.731], [5.896, 0.0, -1.39], [5.896, 3.931, -1.39], [1.965, 7.862, -1.39], [1.965, 3.931, -1.39], [0.0, 0.0, -0.048], [7.861, 3.931, -0.048], [3.93, 7.862, -0.048], [3.93, 3.931, -0.048], [0.0, 1.965, 1.39], [0.0, 5.896, 1.39], [3.93, 1.965, 1.39], [3.93, 5.896, 1.39], [5.896, 1.965, 2.83], [5.896, 5.896, 2.83], [1.965, 1.965, 2.83], [1.965, 5.896, 2.83], [5.896, 0.0, 4.172], [5.896, 3.931, 4.172], [1.965, 7.862, 4.172], [1.965, 3.931, 4.172], [0.0, 0.0, 5.513], [7.861, 3.931, 5.513], [3.93, 7.862, 5.513], [3.93, 3.931, 5.513], [-0.001, 1.964, 6.949], [-0.001, 5.895, 6.95], [3.929, 1.964, 6.95], [3.929, 5.895, 6.95], [5.895, 5.896, 8.39], [1.964, 5.897, 8.389], [5.895, 1.966, 8.389], [1.964, 1.966, 8.389], [5.894, 3.93, 9.736], [1.964, 3.93, 9.736], [5.894, 7.862, 9.735], [1.964, 7.862, 9.735], [-0.0, 7.862, 11.087], [-0.0, 3.932, 11.088], [3.93, 0.001, 11.088], [3.93, 3.931, 11.088], [7.856, 1.964, 12.536], [7.856, 5.896, 12.537], [3.925, 5.896, 12.536], [3.925, 1.964, 12.536], [1.959, 5.904, 14.067], [5.888, 5.904, 14.067], [5.89, 1.974, 14.067], [1.958, 1.974, 14.067], [5.887, 0.008, 15.751], [1.956, 0.008, 15.751], [1.956, 3.939, 15.751], [5.886, 3.939, 15.751], [3.922, 1.974, 15.832], [7.852, 5.904, 15.832], [3.922, 5.904, 15.834], [7.852, 1.974, 15.834], [3.921, 0.007, 17.626], [7.851, 3.938, 17.626], [7.851, 7.866, 17.626], [3.92, 3.935, 17.626], [1.956, 1.972, 17.76], [5.886, 5.903, 17.76], [5.885, 1.972, 17.76], [1.954, 5.903, 17.76], [1.956, 3.938, 19.697], [1.956, 0.007, 19.697], [5.886, 3.938, 19.697], [5.886, 0.007, 19.697], [7.852, 5.901, 19.687], [7.852, 1.971, 19.686], [3.922, 5.901, 19.687], [3.922, 1.971, 19.687], [7.849, 3.935, 21.632], [7.849, 0.005, 21.631], [3.918, 3.936, 21.631], [3.919, 0.005, 21.632], [1.955, 5.902, 21.633], [1.955, 1.971, 21.633], [5.885, 5.902, 21.633], [5.885, 1.971, 21.633], [1.955, 3.938, 23.576], [1.955, 0.007, 23.576], [5.885, 3.938, 23.576], [5.885, 0.007, 23.576], [7.851, 5.902, 23.568], [7.851, 1.971, 23.568], [3.921, 5.902, 23.568], [3.921, 1.971, 23.568]]}, "structure_relaxed_in_r2scan": {"lattice_angstrom": [[7.861, 0.0, 0.0], [0.0, 7.861, 0.0], [-1.977, -1.953, 40.412]], "species": ["Pt", "Pt", "Pt", "Pt", "Ti", "Ti", "Ti", "Ti", "Pt", "Pt", "Pt", "Pt", "Pt", "Pt", "Pt", "Pt", "Ga", "Ga", "Ga", "Ga", "As", "As", "As", "As", "Ga", "Ga", "Ga", "Ga", "P", "P", "P", "P", "Ga", "Ga", "Ga", "Ga", "As", "As", "As", "As", "Ga", "Ga", "Ga", "Ga", "P", "P", "P", "P", "Ga", "Ga", "Ga", "Ga", "As", "As", "As", "As", "Ga", "Ga", "Ga", "Ga", "P", "P", "P", "P", "Ga", "Ga", "Ga", "Ga", "As", "As", "As", "As", "Ga", "Ga", "Ga", "Ga", "P", "P", "P", "P", "Ga", "Ga", "Ga", "Ga", "As", "As", "As", "As", "Ga", "Ga", "Ga", "Ga", "Pt", "Pt", "Pt", "Pt", "Pt", "Pt", "Pt", "Pt", "Ti", "Ti", "Ti", "Ti", "Pt", "Pt", "Pt", "Pt", "Pt", "Pt", "Pt", "Pt", "Pt", "Pt", "Pt", "Pt", "Ti", "Ti", "Ti", "Ti", "Pt", "Pt", "Pt", "Pt", "Pt", "Pt", "Pt", "Pt", "Pt", "Pt", "Pt", "Pt"], "cartesian_positions_angstrom": [[3.933, 3.924, -14.941], [0.002, 7.855, -14.941], [3.933, 7.855, -14.941], [0.002, 3.924, -14.941], [5.898, 1.958, -14.788], [1.968, 5.889, -14.788], [5.898, 5.889, -14.788], [1.968, 1.958, -14.788], [0.003, 1.959, -13.014], [3.933, 1.959, -13.014], [3.933, 5.89, -13.014], [0.003, 5.89, -13.014], [1.968, 7.855, -12.947], [5.898, 3.924, -12.947], [5.898, 7.855, -12.947], [1.968, 3.924, -12.947], [3.933, 7.856, -11.266], [0.003, 3.925, -11.266], [3.933, 3.925, -11.266], [0.003, 7.856, -11.266], [0.001, 1.96, -9.763], [3.931, 1.961, -9.763], [3.931, 5.891, -9.763], [0.001, 5.891, -9.763], [1.966, 1.964, -8.315], [1.966, 5.894, -8.315], [5.896, 5.894, -8.315], [5.896, 1.964, -8.315], [5.896, -0.001, -6.967], [5.896, 3.929, -6.967], [1.965, 7.86, -6.967], [1.966, 3.929, -6.967], [0.0, 0.0, -5.61], [7.861, 3.931, -5.61], [3.93, 7.862, -5.61], [3.93, 3.931, -5.61], [0.0, 1.965, -4.171], [0.0, 5.896, -4.171], [3.93, 1.965, -4.171], [3.93, 5.896, -4.171], [5.896, 1.965, -2.731], [5.896, 5.896, -2.731], [1.965, 1.965, -2.731], [1.965, 5.896, -2.731], [5.896, 0.0, -1.39], [5.896, 3.931, -1.39], [1.965, 7.862, -1.39], [1.965, 3.931, -1.39], [0.0, 0.0, -0.048], [7.861, 3.931, -0.048], [3.93, 7.862, -0.048], [3.93, 3.931, -0.048], [0.0, 1.965, 1.39], [0.0, 5.896, 1.39], [3.93, 1.965, 1.39], [3.93, 5.896, 1.39], [5.896, 1.965, 2.83], [5.896, 5.896, 2.83], [1.965, 1.965, 2.83], [1.965, 5.896, 2.83], [5.896, 0.0, 4.172], [5.896, 3.931, 4.172], [1.965, 7.862, 4.172], [1.965, 3.931, 4.172], [0.0, 0.0, 5.513], [7.861, 3.931, 5.513], [3.93, 7.862, 5.513], [3.93, 3.931, 5.513], [-0.001, 1.966, 6.962], [-0.001, 5.896, 6.962], [3.929, 1.966, 6.962], [3.929, 5.896, 6.962], [5.894, 5.897, 8.41], [1.964, 5.897, 8.41], [5.894, 1.966, 8.41], [1.963, 1.966, 8.41], [5.893, 3.932, 9.766], [1.963, 3.932, 9.766], [5.893, 7.862, 9.766], [1.963, 7.862, 9.766], [-0.003, 7.864, 11.114], [-0.003, 3.933, 11.114], [3.928, 0.002, 11.114], [3.928, 3.933, 11.114], [7.855, 1.968, 12.562], [7.855, 5.898, 12.562], [3.925, 5.898, 12.562], [3.925, 1.968, 12.562], [1.959, 5.9, 14.067], [5.888, 5.9, 14.067], [5.889, 1.97, 14.067], [1.958, 1.97, 14.067], [5.888, 0.005, 15.748], [1.957, 0.005, 15.748], [1.957, 3.935, 15.748], [5.888, 3.935, 15.748], [3.922, 1.97, 15.816], [7.853, 5.9, 15.816], [3.922, 5.901, 15.817], [7.853, 1.97, 15.817], [3.922, 0.005, 17.591], [7.852, 3.936, 17.591], [7.852, 7.867, 17.591], [3.922, 3.936, 17.591], [1.957, 1.971, 17.745], [5.887, 5.902, 17.745], [5.886, 1.971, 17.745], [1.956, 5.902, 17.745], [1.956, 3.936, 19.675], [1.956, 0.006, 19.675], [5.886, 3.936, 19.675], [5.886, 0.006, 19.675], [7.852, 5.902, 19.672], [7.852, 1.971, 19.672], [3.921, 5.902, 19.672], [3.921, 1.971, 19.672], [7.851, 3.936, 21.609], [7.851, 0.005, 21.609], [3.921, 3.936, 21.609], [3.921, 0.005, 21.609], [1.956, 5.902, 21.61], [1.956, 1.971, 21.61], [5.886, 5.902, 21.61], [5.886, 1.971, 21.61], [1.956, 3.936, 23.547], [1.956, 0.006, 23.547], [5.886, 3.936, 23.547], [5.886, 0.006, 23.547], [7.851, 5.902, 23.543], [7.851, 1.971, 23.544], [3.921, 5.902, 23.544], [3.921, 1.971, 23.543]]}}, {"contact_face": "(100)", "contact_strains_percent": [0.2, 0.2], "area_angstrom2": 77.2, "formula": "As20Ga52P26Pt55Ti15", "electron_barrier_eV": 1.37, "hole_barrier_eV": 0.44, "interface_energy_J_per_m2": 0.72, "rough_electron_barriers_at_the_semiconductors_upper_and_lower_faces_from_the_field_in_its_middle_eV": [1.27, 1.47], "k_mesh": [4, 4, 1], "largest_force_eV_per_angstrom": 0.057, "relaxation_settled": true, "thickest_mixed_layer_angstrom": 1.7, "contact_atoms": 70, "contact_atoms_over_3.6_angstrom_from_the_semiconductors": 41, "structure_from_the_learned_potential": {"lattice_angstrom": [[-7.861, 3.931, 0.0], [-3.93, -7.861, 0.0], [-2.745, 0.225, 40.967]], "species": ["Pt", "Pt", "Ti", "Pt", "Pt", "Ti", "Pt", "Ti", "Ti", "Ti", "Pt", "Pt", "Pt", "Pt", "Pt", "Pt", "Pt", "Pt", "Ga", "Pt", "Ga", "Ga", "Ga", "Pt", "Ga", "Ga", "P", "P", "P", "P", "P", "Ga", "Ga", "Ga", "Ga", "Ga", "As", "As", "As", "As", "As", "Ga", "Ga", "Ga", "Ga", "Ga", "P", "P", "P", "P", "P", "Ga", "Ga", "Ga", "Ga", "Ga", "As", "As", "As", "As", "As", "Ga", "Ga", "Ga", "Ga", "Ga", "P", "P", "P", "P", "P", "Ga", "Ga", "Ga", "Ga", "Ga", "As", "As", "As", "As", "As", "Ga", "Ga", "Ga", "Ga", "Ga", "P", "P", "P", "P", "P", "Ga", "Ga", "Ga", "Ga", "Ga", "As", "As", "As", "As", "As", "Ga", "Ga", "Ga", "Ga", "Ga", "P", "P", "P", "P", "P", "Ga", "Ga", "Ga", "Ga", "Ga", "Ga", "P", "Pt", "Pt", "Pt", "Pt", "Pt", "Pt", "Pt", "Pt", "Pt", "Pt", "Ti", "Ti", "Ti", "Ti", "Ti", "Pt", "Pt", "Pt", "Pt", "Pt", "Pt", "Pt", "Pt", "Pt", "Pt", "Pt", "Pt", "Pt", "Pt", "Pt", "Ti", "Ti", "Ti", "Ti", "Ti", "Pt", "Pt", "Pt", "Pt", "Pt", "Pt", "Pt", "Pt", "Pt", "Pt", "Pt", "Pt", "Pt", "Pt", "Pt"], "cartesian_positions_angstrom": [[-7.493, 0.987, -17.976], [-8.14, -4.526, -17.958], [-7.895, -1.727, -17.936], [-5.202, -2.279, -17.924], [-2.815, -5.353, -17.907], [-4.698, 0.517, -17.882], [-1.958, 0.178, -17.854], [-11.033, -4.11, -17.866], [-5.451, -4.984, -17.865], [-2.397, -2.611, -17.792], [-5.862, 2.161, -16.142], [-6.323, -0.617, -16.109], [-9.283, -2.959, -16.044], [-9.023, -0.245, -16.035], [-4.02, -3.781, -15.95], [-3.571, -1.057, -15.93], [-0.793, -1.461, -15.931], [-7.032, -6.021, -15.907], [-6.752, -3.407, -15.764], [-4.257, -6.495, -15.712], [-4.84, 0.757, -14.363], [-6.996, 3.374, -14.329], [-10.284, -1.599, -14.128], [-5.32, -2.216, -14.044], [-2.219, -1.794, -13.882], [-5.798, -6.012, -13.763], [-5.801, -3.934, -12.602], [-2.033, -3.787, -12.593], [-5.747, -0.388, -12.56], [-9.936, -3.557, -12.486], [-1.985, -0.008, -12.344], [-7.837, -0.03, -11.355], [-7.835, -3.92, -11.315], [-3.933, -3.926, -11.142], [-3.927, -7.819, -11.064], [-3.944, -0.063, -11.058], [-7.862, -1.963, -9.817], [-7.824, 1.905, -9.797], [-7.893, -5.86, -9.784], [-3.945, -5.861, -9.663], [-3.919, -2.01, -9.649], [-5.896, 1.967, -8.316], [-9.801, -1.963, -8.31], [-5.926, -1.966, -8.303], [-1.917, -1.994, -8.301], [-5.938, -5.875, -8.299], [-9.825, -3.933, -6.96], [-1.948, -3.943, -6.943], [-5.916, -3.923, -6.943], [-5.897, 0.002, -6.958], [-1.963, -0.003, -6.968], [-7.861, -3.931, -5.61], [-7.861, 0.0, -5.61], [-3.93, -3.931, -5.61], [-3.93, 0.0, -5.61], [0.0, 0.0, -5.61], [-7.861, -1.965, -4.171], [-7.861, 1.965, -4.171], [-3.93, -1.965, -4.171], [-3.93, 1.965, -4.171], [-3.93, -5.896, -4.171], [-9.826, -1.965, -2.731], [-1.965, -1.965, -2.731], [-5.896, -1.965, -2.731], [-5.896, 1.965, -2.731], [-5.896, -5.896, -2.731], [-9.826, -3.931, -1.39], [-1.965, -3.931, -1.39], [-5.896, -3.931, -1.39], [-5.896, 0.0, -1.39], [-1.965, 0.0, -1.39], [-7.861, -3.931, -0.048], [-7.861, 0.0, -0.048], [-3.93, -3.931, -0.048], [-3.93, 0.0, -0.048], [0.0, 0.0, -0.048], [-7.861, -1.965, 1.39], [-7.861, 1.965, 1.39], [-3.93, -1.965, 1.39], [-3.93, 1.965, 1.39], [-3.93, -5.896, 1.39], [-9.826, -1.965, 2.83], [-1.965, -1.965, 2.83], [-5.896, -1.965, 2.83], [-5.896, 1.965, 2.83], [-5.896, -5.896, 2.83], [-9.826, -3.931, 4.172], [-1.965, -3.931, 4.172], [-5.896, -3.931, 4.172], [-5.896, 0.0, 4.172], [-1.965, 0.0, 4.172], [-7.861, -3.931, 5.513], [-7.861, 0.0, 5.513], [-3.93, -3.931, 5.513], [-3.93, 0.0, 5.513], [0.0, 0.0, 5.513], [-7.863, -1.966, 7.028], [-7.851, 1.967, 6.898], [-3.98, -1.977, 6.973], [-3.942, 1.962, 6.898], [-3.885, -5.886, 6.974], [-5.907, -5.926, 8.298], [-1.957, -1.936, 8.296], [-5.896, 1.966, 8.332], [-5.907, -1.978, 8.522], [-9.819, -1.955, 8.524], [-1.968, -0.002, 9.633], [-6.153, -4.092, 9.726], [-9.576, 0.157, 9.726], [-9.932, -4.012, 9.778], [-5.793, 0.078, 9.776], [-3.844, 0.132, 11.108], [-0.089, -0.124, 11.107], [-8.113, -4.525, 11.227], [-7.61, 0.598, 11.225], [-2.597, -2.885, 11.667], [-5.259, -4.972, 11.665], [-7.859, -1.963, 12.0], [-8.589, 2.295, 12.992], [-7.13, -6.224, 12.996], [-3.535, -1.158, 13.202], [-4.324, -6.702, 13.202], [-6.268, -0.767, 13.323], [-9.449, -3.166, 13.326], [-5.895, 1.965, 13.324], [-6.667, -3.511, 13.372], [-9.052, -0.422, 13.375], [-3.929, -3.93, 13.447], [-1.964, -0.002, 15.08], [-7.438, 0.817, 15.156], [-8.28, -4.748, 15.158], [-10.628, -1.616, 15.209], [-5.092, -2.316, 15.208], [-4.639, 0.389, 15.216], [-7.15, 3.54, 15.218], [-5.555, -5.188, 15.25], [-2.302, -2.676, 15.251], [-7.858, -1.964, 15.332], [-3.146, 1.563, 17.204], [-6.28, -0.765, 17.201], [-9.431, -3.163, 17.202], [-8.642, 2.362, 17.208], [-3.93, -3.932, 17.164], [-6.668, -3.544, 17.205], [-5.894, 1.964, 17.157], [-9.052, -0.391, 17.209], [-4.32, -6.686, 17.195], [-3.539, -1.178, 17.193], [-8.246, -4.721, 19.134], [-7.468, 0.794, 19.143], [-10.614, -1.58, 19.131], [-1.969, -0.009, 19.15], [-5.112, -2.356, 19.124], [-5.5, -5.12, 19.144], [-4.716, 0.401, 19.147], [-7.842, -1.959, 19.142], [-7.07, 3.527, 19.141], [-2.372, -2.752, 19.141], [-3.153, 1.57, 21.115], [-6.28, -0.789, 21.12], [-9.426, -3.148, 21.041], [-8.642, 2.368, 21.081], [-3.935, -3.941, 21.083], [-6.676, -3.534, 21.086], [-5.894, 1.946, 21.096], [-9.023, -0.388, 21.081], [-4.331, -6.69, 21.106], [-3.549, -1.17, 21.094]]}, "structure_relaxed_in_r2scan": {"lattice_angstrom": [[-7.861, 3.931, 0.0], [-3.93, -7.861, 0.0], [-2.75, 0.218, 40.963]], "species": ["Pt", "Pt", "Ti", "Pt", "Pt", "Ti", "Pt", "Ti", "Ti", "Ti", "Pt", "Pt", "Pt", "Pt", "Pt", "Pt", "Pt", "Pt", "Ga", "Pt", "Ga", "Ga", "Ga", "Pt", "Ga", "Ga", "P", "P", "P", "P", "P", "Ga", "Ga", "Ga", "Ga", "Ga", "As", "As", "As", "As", "As", "Ga", "Ga", "Ga", "Ga", "Ga", "P", "P", "P", "P", "P", "Ga", "Ga", "Ga", "Ga", "Ga", "As", "As", "As", "As", "As", "Ga", "Ga", "Ga", "Ga", "Ga", "P", "P", "P", "P", "P", "Ga", "Ga", "Ga", "Ga", "Ga", "As", "As", "As", "As", "As", "Ga", "Ga", "Ga", "Ga", "Ga", "P", "P", "P", "P", "P", "Ga", "Ga", "Ga", "Ga", "Ga", "As", "As", "As", "As", "As", "Ga", "Ga", "Ga", "Ga", "Ga", "P", "P", "P", "P", "P", "Ga", "Ga", "Ga", "Ga", "Ga", "Ga", "P", "Pt", "Pt", "Pt", "Pt", "Pt", "Pt", "Pt", "Pt", "Pt", "Pt", "Ti", "Ti", "Ti", "Ti", "Ti", "Pt", "Pt", "Pt", "Pt", "Pt", "Pt", "Pt", "Pt", "Pt", "Pt", "Pt", "Pt", "Pt", "Pt", "Pt", "Ti", "Ti", "Ti", "Ti", "Ti", "Pt", "Pt", "Pt", "Pt", "Pt", "Pt", "Pt", "Pt", "Pt", "Pt", "Pt", "Pt", "Pt", "Pt", "Pt"], "cartesian_positions_angstrom": [[-7.493, 0.985, -17.975], [-8.139, -4.512, -17.962], [-7.895, -1.735, -17.908], [-5.175, -2.263, -17.954], [-2.831, -5.327, -17.928], [-4.688, 0.516, -17.877], [-1.936, 0.201, -17.88], [-11.022, -4.124, -17.858], [-5.465, -4.95, -17.846], [-2.383, -2.607, -17.793], [-5.853, 2.152, -16.148], [-6.306, -0.619, -16.12], [-9.301, -2.95, -16.058], [-9.021, -0.233, -16.04], [-4.034, -3.776, -15.948], [-3.547, -1.06, -15.957], [-0.792, -1.429, -15.952], [-7.022, -6.038, -15.932], [-6.791, -3.381, -15.744], [-4.26, -6.476, -15.753], [-4.892, 0.708, -14.379], [-6.939, 3.407, -14.354], [-10.238, -1.551, -14.165], [-5.31, -2.227, -14.038], [-2.215, -1.807, -13.883], [-5.788, -6.013, -13.759], [-5.82, -3.959, -12.584], [-2.022, -3.785, -12.564], [-5.752, -0.379, -12.53], [-9.949, -3.558, -12.47], [-1.98, -0.011, -12.338], [-7.829, -0.032, -11.325], [-7.845, -3.908, -11.3], [-3.936, -3.926, -11.14], [-3.933, -7.811, -11.05], [-3.944, -0.06, -11.053], [-7.86, -1.962, -9.798], [-7.826, 1.913, -9.781], [-7.893, -5.856, -9.774], [-3.948, -5.854, -9.652], [-3.917, -2.009, -9.647], [-5.897, 1.97, -8.302], [-9.8, -1.963, -8.296], [-5.924, -1.965, -8.293], [-1.919, -1.993, -8.29], [-5.94, -5.876, -8.286], [-9.825, -3.931, -6.954], [-1.948, -3.941, -6.939], [-5.914, -3.922, -6.94], [-5.897, 0.004, -6.954], [-1.964, -0.003, -6.963], [-7.861, -3.931, -5.61], [-7.861, 0.0, -5.61], [-3.93, -3.931, -5.61], [-3.93, 0.0, -5.61], [0.0, 0.0, -5.61], [-7.861, -1.965, -4.171], [-7.861, 1.965, -4.171], [-3.93, -1.965, -4.171], [-3.93, 1.965, -4.171], [-3.93, -5.896, -4.171], [-9.826, -1.965, -2.731], [-1.965, -1.965, -2.731], [-5.896, -1.965, -2.731], [-5.896, 1.965, -2.731], [-5.896, -5.896, -2.731], [-9.826, -3.931, -1.39], [-1.965, -3.931, -1.39], [-5.896, -3.931, -1.39], [-5.896, 0.0, -1.39], [-1.965, 0.0, -1.39], [-7.861, -3.931, -0.048], [-7.861, 0.0, -0.048], [-3.93, -3.931, -0.048], [-3.93, 0.0, -0.048], [0.0, 0.0, -0.048], [-7.861, -1.965, 1.39], [-7.861, 1.965, 1.39], [-3.93, -1.965, 1.39], [-3.93, 1.965, 1.39], [-3.93, -5.896, 1.39], [-9.826, -1.965, 2.83], [-1.965, -1.965, 2.83], [-5.896, -1.965, 2.83], [-5.896, 1.965, 2.83], [-5.896, -5.896, 2.83], [-9.826, -3.931, 4.172], [-1.965, -3.931, 4.172], [-5.896, -3.931, 4.172], [-5.896, 0.0, 4.172], [-1.965, 0.0, 4.172], [-7.861, -3.931, 5.513], [-7.861, 0.0, 5.513], [-3.93, -3.931, 5.513], [-3.93, 0.0, 5.513], [0.0, 0.0, 5.513], [-7.861, -1.965, 7.023], [-7.85, 1.97, 6.897], [-3.984, -1.976, 6.978], [-3.941, 1.961, 6.897], [-3.878, -5.885, 6.978], [-5.906, -5.933, 8.296], [-1.955, -1.926, 8.296], [-5.896, 1.966, 8.326], [-5.915, -1.987, 8.529], [-9.807, -1.942, 8.529], [-1.966, 0.001, 9.642], [-6.168, -4.106, 9.732], [-9.553, 0.178, 9.732], [-9.932, -4.013, 9.774], [-5.789, 0.085, 9.775], [-3.839, 0.118, 11.122], [-0.091, -0.114, 11.121], [-8.138, -4.561, 11.234], [-7.583, 0.635, 11.234], [-2.611, -2.899, 11.68], [-5.248, -4.96, 11.68], [-7.859, -1.964, 11.997], [-8.61, 2.288, 13.028], [-7.109, -6.215, 13.029], [-3.542, -1.163, 13.219], [-4.316, -6.696, 13.219], [-6.279, -0.763, 13.314], [-9.44, -3.166, 13.314], [-5.895, 1.966, 13.322], [-6.676, -3.504, 13.359], [-9.044, -0.424, 13.358], [-3.929, -3.928, 13.456], [-1.963, 0.003, 15.041], [-7.431, 0.808, 15.148], [-8.288, -4.737, 15.148], [-10.615, -1.602, 15.195], [-5.104, -2.325, 15.194], [-4.648, 0.383, 15.22], [-7.141, 3.55, 15.222], [-5.574, -5.185, 15.243], [-2.281, -2.673, 15.243], [-7.86, -1.963, 15.342], [-3.15, 1.562, 17.196], [-6.284, -0.759, 17.201], [-9.432, -3.168, 17.202], [-8.638, 2.368, 17.205], [-3.931, -3.927, 17.148], [-6.664, -3.541, 17.204], [-5.894, 1.966, 17.16], [-9.057, -0.386, 17.208], [-4.323, -6.679, 17.196], [-3.532, -1.18, 17.195], [-8.247, -4.723, 19.135], [-7.467, 0.795, 19.148], [-10.616, -1.574, 19.131], [-1.965, -0.002, 19.148], [-5.105, -2.353, 19.13], [-5.496, -5.118, 19.133], [-4.712, 0.395, 19.14], [-7.849, -1.956, 19.133], [-7.077, 3.533, 19.14], [-2.368, -2.746, 19.138], [-3.151, 1.572, 21.092], [-6.281, -0.787, 21.108], [-9.424, -3.144, 21.036], [-8.641, 2.372, 21.089], [-3.937, -3.94, 21.082], [-6.678, -3.533, 21.062], [-5.884, 1.954, 21.08], [-9.029, -0.38, 21.073], [-4.324, -6.684, 21.107], [-3.548, -1.17, 21.086]]}}], "notes_on_the_results": {"notes": ["in 1 of its 2 cells the two crystals have mixed, so the interface isn't abrupt: the barrier there is that of the mixed layer found, and not of the contact's own crystal and face, and the interface energy includes the heat of that reaction, as far as this thin cell and short search let it go", "the search could add or remove atoms at the chemical potentials given, as if from a reservoir, and the interface energy includes what that gained; had the two crystals been their only source, with pure elements left over or the alloy's proportions shifted, the same cells would give 1.48 J/m², or less if those elements reacted in turn", "along (001) this ordered alloy is a stack of pure planes, and the search tried only three of each face's four endings, so which parent compound's layer meets the contact, and a surplus of up to a plane, may come from that limit or from only a slight preference"]}, "run_times": ["structure search with the learned potential PET-MAD, 3 runs (124 to 168 atoms): 688 to 964 s each on 16 vCPUs (AMD EPYC).", "r²SCAN relaxation in our DFT code, 2 runs (132 to 168 atoms): 111 to 197 s each on 16 vCPUs (AMD EPYC).", "r²SCAN single point in our DFT code (132 atoms): 2,210 s on 16 vCPUs (Intel Xeon).", "r²SCAN single point in our DFT code (168 atoms): 764 s on 60 vCPUs (Intel Xeon)."]}